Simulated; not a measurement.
{"formula": "BaAs2F8", "space_group": "C2/m", "property": "phonon spectrum", "method": {"name": "harmonic phonons by finite displacements in r²SCAN+rVV10", "program": "Our DFT code for the forces and phonopy 4.13 for the interpolation, with our own scripts for the force constants and sums", "known_error": "In our tests of r²SCAN, 11 of 136 crystals with a measured structure had an imaginary mode, and in 7 crystals whose lowest mode was at 20i to 73i cm⁻¹, VASP's lay within 9 cm⁻¹ of it."}, "notes": ["The force constants are from frozen waves at 6 distinct wavevectors, on a superlattice that is at least 10 Å across.", "The LO–TO splitting is from Born charges and ε∞ found by perturbation theory in our DFT code with r²SCAN.", "The optical frequencies at Γ are without the shift of the longitudinal modes.", "The zone's boundary is listed only where a wave doubles the cell.", "A negative frequency is an imaginary one.", "Wavevectors q are in the reciprocal axes of the conventional cell.", "The remaining notes are on the crystal's structure and ground state.", "The gap of a halide in r²SCAN+rVV10 is typically 25 to 35% too narrow, by our tests."], "caution": "Some of these results are doubtful; see the notes after them.", "structure": {"cell": {"a": 9.355, "b": 5.044, "c": 6.855, "beta": 97.24}, "sites": [["Ba", "2a", 0, 0, 0], ["As", "4i", 0.3346, 0, 0.3576], ["F", "4i", 0.1374, 0, 0.4109], ["F", "4i", 0.5064, 0, 0.7986], ["F", "8j", 0.2291, 0.2476, 0.8104]], "relaxed_in": "r²SCAN+rVV10", "starting_structure": "a calculated one from the Alexandria database"}, "values": {"has_imaginary_modes": true, "most_imaginary_frequency_cm-1": -29, "most_imaginary_at": "q = (0, 0, 1/2)", "highest_frequency_cm-1": 688, "optical_frequencies_at_gamma_cm-1": [-8, 52, 66, 69, 71, 76, 82, 94, 116, 118, 143, 144, 214, 217, 218, 230, 290, 336, 339, 341, 344, 372, 392, 401, 404, 419, 558, 588, 642, 678], "highest_longitudinal_frequency_at_gamma_cm-1": 682, "frequencies_at_zone_boundary_cm-1": {"q = (0, 0, 1/2)": [-29, 26, 42, 43, 43, 59, 73, 75, 90, 93, 104, 109, 135, 137, 149, 189, 212, 231, 240, 320, 332, 340, 342, 372, 376, 397, 400, 402, 423, 560, 585, 669, 688], "q = (1, 0, 0)": [-16, 38, 42, 43, 51, 56, 66, 79, 81, 85, 90, 93, 136, 136, 140, 220, 227, 233, 251, 330, 332, 336, 353, 358, 382, 383, 426, 429, 460, 558, 587, 658, 661], "q = (1, 0, 1/2)": [-4, 15, 31, 50, 72, 73, 81, 83, 89, 92, 98, 103, 118, 128, 130, 215, 233, 233, 251, 328, 330, 332, 349, 369, 378, 384, 390, 455, 461, 562, 584, 640, 675], "q = (1/2, 1/2, 1/2)": [25, 46, 47, 57, 72, 82, 85, 92, 103, 110, 110, 120, 125, 159, 167, 207, 208, 237, 245, 312, 330, 336, 346, 353, 356, 388, 400, 401, 419, 607, 612, 639, 653], "q = (1/2, 1/2, 0)": [36, 39, 45, 51, 72, 74, 77, 89, 103, 104, 116, 118, 135, 170, 175, 200, 201, 241, 241, 325, 329, 342, 343, 350, 356, 388, 393, 411, 412, 619, 620, 636, 643]}, "dispersion_cm-1": {"(ζ, 0, 0)": {"ζ = 0": [-8, 0, 0, 0, 52, 66, 69, 76, 76, 82, 111, 116, 118, 143, 144, 214, 218, 218, 230, 332, 336, 339, 344, 372, 381, 401, 404, 419, 477, 558, 588, 653, 678], "ζ = 1/2*": [-11, 28, 32, 49, 53, 60, 61, 78, 79, 83, 84, 96, 125, 141, 142, 218, 222, 224, 239, 332, 335, 339, 343, 364, 382, 390, 421, 430, 468, 558, 588, 654, 671], "ζ = 1": [-16, 38, 42, 43, 51, 56, 66, 79, 81, 85, 90, 93, 136, 136, 140, 220, 227, 233, 251, 330, 332, 336, 353, 358, 382, 383, 426, 429, 460, 558, 587, 658, 661]}, "(0, ζ, 0)": {"ζ = 0": [-3, 0, 0, 0, 52, 66, 71, 76, 80, 94, 103, 116, 118, 143, 144, 214, 217, 218, 271, 290, 336, 340, 341, 344, 372, 392, 401, 404, 419, 588, 616, 642, 678], "ζ = 1/2*": [22, 48, 61, 62, 67, 77, 85, 87, 97, 99, 118, 119, 135, 171, 176, 200, 201, 237, 261, 315, 328, 331, 345, 345, 369, 388, 400, 401, 411, 615, 629, 630, 643], "ζ = 1": [-16, 38, 42, 43, 51, 56, 66, 79, 81, 85, 90, 93, 136, 136, 140, 220, 227, 233, 251, 330, 332, 336, 353, 358, 382, 383, 426, 429, 460, 558, 587, 658, 661]}, "(0, 0, ζ)": {"ζ = 0": [-8, 0, 0, 0, 52, 66, 69, 76, 77, 82, 97, 116, 143, 144, 145, 214, 218, 219, 230, 316, 336, 339, 344, 372, 377, 397, 401, 405, 419, 558, 588, 678, 680], "ζ = 1/4*": [-24, 16, 23, 36, 49, 65, 71, 73, 85, 85, 100, 114, 139, 140, 148, 199, 213, 230, 234, 318, 334, 340, 343, 372, 377, 397, 400, 403, 421, 559, 586, 672, 685], "ζ = 1/2": [-29, 26, 42, 43, 43, 59, 73, 75, 90, 93, 104, 109, 135, 137, 149, 189, 212, 231, 240, 320, 332, 340, 342, 372, 376, 397, 400, 402, 423, 560, 585, 669, 688]}}, "density_of_states": {"bin_width_cm-1": 40, "percent_of_modes": [4, 15, 16, 7, 3, 8, 3, 1, 13, 9, 6, 1, 0, 0, 3, 4, 5, 0], "percent_imaginary": 0.9}, "mean_frequency_cm-1": null, "zero_point_energy_meV_per_atom": null, "vibrational_entropy_J_per_K_mol_atoms": null, "isochoric_heat_capacity_J_per_K_mol_atoms": null}, "ground_state": {"method": "r²SCAN+rVV10", "program": "our DFT code", "energy_above_hull_meV_per_atom": 36, "magnetic_order": "none"}, "notes_on_the_results": {"notes": ["There are imaginary modes at 4 of the 6 wavevectors that were calculated. The lowest calculated mode is 29i cm⁻¹ at q = (0, 0, 1/2). It has 94% of its kinetic energy on F. F moves furthest. So the crystal would distort at 0 K, unless zero-point motion prevents it. Heat can make such a structure stable, which harmonic phonons can't show. The interpolation between the waves goes down to 42i cm⁻¹, which may be its own error.", "The sums over the modes don't count as values, since they need every mode to be real. With every imaginary mode, which is 0.9% of all, taken as a real one of the same size, the sums over the zone give a mean frequency of 254 cm⁻¹, a zero-point energy of 47.3 meV per atom, and at 298 K an entropy of 30.5 and a heat capacity of 21.2 J/(K·mol of atoms). The lowest gap in the spectrum runs from 178 to 189 cm⁻¹.", "The dispersion's lines are in the reciprocal axes of the conventional cell, and run from Γ up to the wave that doubles the primitive cell. A point with * is interpolated, which is least sure for the lowest branches, and can make a real mode imaginary. At ζ = 0 the longitudinal modes have their shift for that direction. Here the interpolation may well make the lowest modes too soft."]}, "run_times": {"this_property": ["Our DFT code, r²SCAN+rVV10 single point (11 atoms, 120 k-points): 12 s on 4 vCPUs (AMD EPYC).", "Our DFT code, r²SCAN+rVV10 single point, 91 runs: from 5 s (11 atoms, 120 k-points) to 14 s (22 atoms, 60 k-points) on 16 vCPUs (AMD EPYC), summing to 16 min.", "Our DFT code, r²SCAN DFPT permittivity and Born charges with their ground state (11 atoms, 60 k-points, further k-points of its own for the field's response): 10 s on 16 vCPUs (AMD EPYC).", "phonopy, phonon spectrum and thermal properties from given force constants (11 atoms): 6 s on 4 vCPUs (AMD EPYC).", "phonopy, phonon density of states from given force constants (11 atoms): 3 s on 4 vCPUs (AMD EPYC).", "phonopy, phonon dispersion from given force constants (11 atoms): 2 s on 4 vCPUs (AMD EPYC).", "Together these used 4.3 vCPU-hours."]}}